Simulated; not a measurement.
{"formula": "Ti2NiIn", "space_group": "P4/mmm", "property": "relaxed structure and formation energy", "method": {"name": "r²SCAN", "program": "dft", "known_error": "On alloys and other crystals with few anions or none in our tests, it missed measured formation enthalpies by 0.05 eV per atom and volumes by 1.5% on average. Its competing phases and elements may have used any of our builds. Put on one zero, their energies agreed within 0.13 meV per atom in nine of ten, but about one magnetic run in fifty ended in another state."}, "notes": ["A learned potential took the relaxation's first steps, and DFT finished it. No distortion of lower symmetry was looked for, except any that an order of spins or orbitals brings, so the crystal may be unstable against one.", "The hull is built from a list of measured and predicted phases of these elements, in the same method. Most of those were relaxed by a learned potential and then loosely by DFT, which in a few left the potential's cell as it was.", "In our tests the cohesive energies of 22 transition metals missed by 0.4 eV per atom on average, and a compound carries its elements' errors in proportion.", "The states at the Fermi level are averaged over about 0.1 eV.", "The formation energy is relative to ω-Ti (lower in r²SCAN than its usual form), ferromagnetic fcc Ni and tetragonal In.", "r²SCAN can give a metal moments that are too large, or that the real one lacks, and can choose the wrong order."], "structure": {"cell": {"a": 2.885, "c": 7.804}, "sites": [["Ti", "2g", 0, 0, 0.2076], ["Ni", "1c", 0.5, 0.5, 0], ["In", "1d", 0.5, 0.5, 0.5]], "relaxed_in": "r²SCAN", "before_relaxation": {"source": "a calculated one from the Alexandria database", "space_group": "P4/mmm", "cell": {"a": 2.912, "c": 7.767}, "sites": [["Ti", "2g", 0, 0, 0.2073], ["Ni", "1c", 0.5, 0.5, 0], ["In", "1d", 0.5, 0.5, 0.5]]}}, "values": {"formation_energy_eV_per_atom": -0.28, "energy_above_hull_meV_per_atom": 82, "cohesive_energy_eV_per_atom": 4.39, "band_gap_eV": 0.0, "states_at_fermi_level_per_eV_per_atom": 0.71, "unenhanced_sommerfeld_coefficient_mJ_per_K2_per_mol_of_atoms": 1.66, "density_g_per_cm3": 6.88, "volume_Å3_per_atom": 16.24, "magnetic_order": "antiferromagnetic", "kind_of_order_is_decided_in_this_method": true, "net_moment_μB_per_formula_unit": 0.0, "dimensions_of_bonding": 3, "is_polar": false, "nearest_neighbours_Å": {"Ti–Ni": 2.61, "In–In": 2.89}, "neighbours": {"Ti": "4 Ni at 2.61 Å, 5 Ti (4 at 2.89 and 1 at 3.24 Å) and 4 In at 3.06 Å", "Ni": "8 Ti at 2.61 Å and 4 Ni at 2.89 Å [distorted cuboctahedron]", "In": "4 In at 2.89 Å and 8 Ti at 3.06 Å [cuboctahedron]"}, "shortest_distances_of_other_pairs_Å": {"Ni–In": 3.9}, "lowest_mixture_of_other_formulas": [{"formula": "Ti2Ni2In", "space_group": "P4_2/mnm", "share_of_atoms": 0.625, "formation_energy_eV_per_atom": -0.444, "structure_is_from": "the Materials Project"}, {"formula": "Ti2In", "space_group": "I4/mmm", "share_of_atoms": 0.375, "formation_energy_eV_per_atom": -0.227, "structure_is_from": "OQMD"}], "energy_above_that_mixture_meV_per_atom": 82}, "notes_on_the_results": {"notes": ["Another structure of this formula, one from the Materials Project in space group F-43m, lies 58 meV per atom above the crystal."]}, "run_times": {"relaxation_and_ground_state": ["The learned potential PET-OMat, first guess at the structure, which DFT may not use (4 atoms): 9 s on 4 vCPUs (Intel Xeon).", "r²SCAN single point, 14 runs: from 5 s (4 atoms, 486 k-points, light settings) to 25 s (8 atoms, 288 k-points, spin-polarised, light settings) on 4 vCPUs (Intel Xeon), summing to 3.3 min.", "r²SCAN single point, 2 runs (8 atoms, 288 k-points, spin-polarised, light settings): 10 to 12 s each on 16 vCPUs (Intel Xeon).", "r²SCAN relaxation, 2 runs (4 atoms, 588 k-points, spin-polarised, 5 steps): 18 to 24 s each on 4 vCPUs (Intel Xeon).", "r²SCAN relaxation, 3 runs (spin-polarised): from 13 s (8 atoms, 300 k-points, 5 steps) to 35 s (4 atoms, 3,072 k-points, 5 steps) on 16 vCPUs (Intel Xeon), summing to 82 s.", "r²SCAN single point with band energies (4 atoms, 3,072 k-points, bands at 288 k-points, spin-polarised): 13 s on 16 vCPUs (Intel Xeon).", "Together these used 48 vCPU-minutes."]}}